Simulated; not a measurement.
{"series": "A free film of polar orthorhombic (Pca2₁) Hf0.5Zr0.5O2 with (101) faces, 12 layers of cations thick, at its crystal's own lattice", "what_changes": "what cancels the polarisation's bound charge", "about": "These values are gathered from the members' own records, and the series may have further members that aren't given here. A pair of members is compared in the methods that have both. The methods disagree on it if two put it in opposite orders, each by more than any stated margin, and it's otherwise too close to tell if one is within that margin. Signs are counted likewise. A percentage is null where the mean size is within the margin. Agreement between methods doesn't show that they're right.", "quantities": [{"quantity": "the film's gap, in eV", "methods_and_checks": [{"for": ["nothing"], "about": "Single points, in VASP unless another code is named, on r²SCAN+rVV10 structures that the learned potential PET-MAD searched, at 0 K with static nuclei. One-shot HSE06 is HSE06's energy and levels on r²SCAN+rVV10's orbitals, without self-consistency. The crystals' ionisation energies in HSE06, one-shot or self-consistent, against 9 from photoemission on oxides and GaN: 7% off on average (our mark is 10%), and 3 are too large in size; the changes between them are 71% off (mark 50%), and 24 of 27 go the right way. This missed our marks. A search with twice the effort, from another seed, found a lower form, by over 0.02 J/m², in 0 of 40 bare films that keep their phase. The largest gain was 0.00 J/m², or 0% of their mean surface energy. The records give the forms so found, but a film with no such start may have missed as much. One-shot gaps are wider than self-consistent ones by 10% in TiO2, 32% in CeO2, and within 5% of them in our other compounds that had both."}, {"for": ["1 × (F⁻ added on the polarisation's positive face and O replaced by F on its negative one)"], "about": "Single points, in VASP unless another code is named, on r²SCAN+rVV10 structures that the learned potential PET-MAD searched, at 0 K with static nuclei. One-shot HSE06 is HSE06's energy and levels on r²SCAN+rVV10's orbitals, without self-consistency. The crystals' ionisation energies in HSE06, one-shot or self-consistent, against 9 from photoemission on oxides and GaN: 7% off on average (our mark is 10%), and 3 are too large in size; the changes between them are 71% off (mark 50%), and 24 of 27 go the right way. This missed our marks. A search with twice the effort, from another seed, found a lower form, by over 0.02 J/m², in 3 of 34 films with an ending or moved ions that keep their phase. The largest gain was 0.09 J/m², or 8% of their mean surface energy. The records give the forms so found, but a film with no such start may have missed as much. One-shot gaps are wider than self-consistent ones by 10% in TiO2, 32% in CeO2, and within 5% of them in our other compounds that had both."}, {"for": ["1 × (OH⁻ added on the polarisation's positive face and H⁺ added on its negative one)"], "about": "Single points, in VASP unless another code is named, on r²SCAN+rVV10 structures that the learned potential PET-MAD searched, at 0 K with static nuclei. One-shot HSE06 is HSE06's energy and levels on r²SCAN+rVV10's orbitals, without self-consistency. The crystals' ionisation energies in HSE06, one-shot or self-consistent, against 9 from photoemission on oxides and GaN: 7% off on average (our mark is 10%), and 3 are too large in size; the changes between them are 71% off (mark 50%), and 24 of 27 go the right way. This missed our marks. A search with twice the effort, from another seed, found a lower form, by over 0.02 J/m², in 3 of 34 films with an ending or moved ions that keep their phase. The largest gain was 0.09 J/m², or 8% of their mean surface energy. The records give the forms so found, but a film with no such start may have missed as much. With hydrogen on the faces, the levels depend on which of several nearly tied arrangements is lowest. In 33 of our first 94 watered films with several forms, those within 0.1 eV of each other differed by over 0.5 eV in the vacuum's step, and by up to 1.9 eV, or 30% of an ionisation energy. One-shot gaps are wider than self-consistent ones by 10% in TiO2, 32% in CeO2, and within 5% of them in our other compounds that had both."}], "members": [{"member": "nothing", "note": "A film that we count as having left this phase is 0.32 J/m² lower in r²SCAN+rVV10. Its faces have over 11 μC/cm² of uncancelled charge. Any faces with which it leaves its phase are passed over, so its faces needn't be those that it has at other thicknesses.", "r²SCAN+rVV10": 1.53, "one-shot HSE06": 2.68}, {"member": "1 × (F⁻ added on the polarisation's positive face and O replaced by F on its negative one)", "note": "The bare film that its change counts from is only metastable, 0.32 J/m² over one that has left the phase, in r²SCAN+rVV10.", "r²SCAN+rVV10": 3.94, "one-shot HSE06": 5.12}, {"member": "1 × (OH⁻ added on the polarisation's positive face and H⁺ added on its negative one)", "note": "The bare film that its change counts from is only metastable, 0.32 J/m² over one that has left the phase, in r²SCAN+rVV10.", "r²SCAN+rVV10": 4.11, "one-shot HSE06": 5.25}], "agreement": {"margin": 0.05, "one-shot HSE06 against r²SCAN+rVV10": {"on_each_member's_sign": {"agree": 3, "disagree": 0}, "on_each_pair's_order": {"agree": 3, "disagree": 0}, "mean_difference": 1.16, "mean_absolute_difference_as_percent_of_the_mean_size": 36.2, "mean_absolute_difference_in_changes_between_members_as_percent_of_their_mean_size": 1.6}}}, {"quantity": "the crystal's ionisation energy through the film's faces, as their mean, in eV", "methods_and_checks": [{"for": ["nothing"], "about": "Single points, in VASP unless another code is named, on r²SCAN+rVV10 structures that the learned potential PET-MAD searched, at 0 K with static nuclei. One-shot HSE06 is HSE06's energy and levels on r²SCAN+rVV10's orbitals, without self-consistency. The crystals' ionisation energies in HSE06, one-shot or self-consistent, against 9 from photoemission on oxides and GaN: 7% off on average (our mark is 10%), and 3 are too large in size; the changes between them are 71% off (mark 50%), and 24 of 27 go the right way. This missed our marks. A search with twice the effort, from another seed, found a lower form, by over 0.02 J/m², in 0 of 40 bare films that keep their phase. The largest gain was 0.00 J/m², or 0% of their mean surface energy. The records give the forms so found, but a film with no such start may have missed as much. One-shot gaps are wider than self-consistent ones by 10% in TiO2, 32% in CeO2, and within 5% of them in our other compounds that had both."}, {"for": ["1 × (F⁻ added on the polarisation's positive face and O replaced by F on its negative one)"], "about": "Single points, in VASP unless another code is named, on r²SCAN+rVV10 structures that the learned potential PET-MAD searched, at 0 K with static nuclei. One-shot HSE06 is HSE06's energy and levels on r²SCAN+rVV10's orbitals, without self-consistency. The crystals' ionisation energies in HSE06, one-shot or self-consistent, against 9 from photoemission on oxides and GaN: 7% off on average (our mark is 10%), and 3 are too large in size; the changes between them are 71% off (mark 50%), and 24 of 27 go the right way. This missed our marks. A search with twice the effort, from another seed, found a lower form, by over 0.02 J/m², in 3 of 34 films with an ending or moved ions that keep their phase. The largest gain was 0.09 J/m², or 8% of their mean surface energy. The records give the forms so found, but a film with no such start may have missed as much. One-shot gaps are wider than self-consistent ones by 10% in TiO2, 32% in CeO2, and within 5% of them in our other compounds that had both."}, {"for": ["1 × (OH⁻ added on the polarisation's positive face and H⁺ added on its negative one)"], "about": "Single points, in VASP unless another code is named, on r²SCAN+rVV10 structures that the learned potential PET-MAD searched, at 0 K with static nuclei. One-shot HSE06 is HSE06's energy and levels on r²SCAN+rVV10's orbitals, without self-consistency. The crystals' ionisation energies in HSE06, one-shot or self-consistent, against 9 from photoemission on oxides and GaN: 7% off on average (our mark is 10%), and 3 are too large in size; the changes between them are 71% off (mark 50%), and 24 of 27 go the right way. This missed our marks. A search with twice the effort, from another seed, found a lower form, by over 0.02 J/m², in 3 of 34 films with an ending or moved ions that keep their phase. The largest gain was 0.09 J/m², or 8% of their mean surface energy. The records give the forms so found, but a film with no such start may have missed as much. With hydrogen on the faces, the levels depend on which of several nearly tied arrangements is lowest. In 33 of our first 94 watered films with several forms, those within 0.1 eV of each other differed by over 0.5 eV in the vacuum's step, and by up to 1.9 eV, or 30% of an ionisation energy. One-shot gaps are wider than self-consistent ones by 10% in TiO2, 32% in CeO2, and within 5% of them in our other compounds that had both."}], "members": [{"member": "nothing", "note": "A film that we count as having left this phase is 0.32 J/m² lower in r²SCAN+rVV10. Its faces have over 11 μC/cm² of uncancelled charge. Any faces with which it leaves its phase are passed over, so its faces needn't be those that it has at other thicknesses."}, {"member": "1 × (F⁻ added on the polarisation's positive face and O replaced by F on its negative one)", "note": "The bare film that its change counts from is only metastable, 0.32 J/m² over one that has left the phase, in r²SCAN+rVV10.", "r²SCAN+rVV10": 7.16, "one-shot HSE06": 7.91}, {"member": "1 × (OH⁻ added on the polarisation's positive face and H⁺ added on its negative one)", "note": "The bare film that its change counts from is only metastable, 0.32 J/m² over one that has left the phase, in r²SCAN+rVV10.", "r²SCAN+rVV10": 6.12, "one-shot HSE06": 6.87}], "agreement": {"margin": 0.05, "one-shot HSE06 against r²SCAN+rVV10": {"on_each_member's_sign": {"agree": 2, "disagree": 0}, "on_each_pair's_order": {"agree": 1, "disagree": 0}, "mean_difference": 0.75, "mean_absolute_difference_as_percent_of_the_mean_size": 11.3, "mean_absolute_difference_in_changes_between_members_as_percent_of_their_mean_size": 0.0}}}, {"quantity": "the mean surface stress, in N/m", "methods_and_checks": [{"for": ["nothing"], "about": "Single points, in VASP unless another code is named, on r²SCAN+rVV10 structures that the learned potential PET-MAD searched, at 0 K with static nuclei. One-shot HSE06 is HSE06's energy and levels on r²SCAN+rVV10's orbitals, without self-consistency. It hasn't been checked against measurements. A search with twice the effort, from another seed, found a lower form, by over 0.02 J/m², in 0 of 40 bare films that keep their phase. The largest gain was 0.00 J/m², or 0% of their mean surface energy. The records give the forms so found, but a film with no such start may have missed as much."}, {"for": ["1 × (F⁻ added on the polarisation's positive face and O replaced by F on its negative one)", "1 × (OH⁻ added on the polarisation's positive face and H⁺ added on its negative one)"], "about": "Single points, in VASP unless another code is named, on r²SCAN+rVV10 structures that the learned potential PET-MAD searched, at 0 K with static nuclei. One-shot HSE06 is HSE06's energy and levels on r²SCAN+rVV10's orbitals, without self-consistency. It hasn't been checked against measurements. A search with twice the effort, from another seed, found a lower form, by over 0.02 J/m², in 3 of 34 films with an ending or moved ions that keep their phase. The largest gain was 0.09 J/m², or 8% of their mean surface energy. The records give the forms so found, but a film with no such start may have missed as much."}], "members": [{"member": "nothing", "note": "A film that we count as having left this phase is 0.32 J/m² lower in r²SCAN+rVV10. Its faces have over 11 μC/cm² of uncancelled charge. Any faces with which it leaves its phase are passed over, so its faces needn't be those that it has at other thicknesses."}, {"member": "1 × (F⁻ added on the polarisation's positive face and O replaced by F on its negative one)", "note": "The bare film that its change counts from is only metastable, 0.32 J/m² over one that has left the phase, in r²SCAN+rVV10.", "r²SCAN+rVV10": 2.86}, {"member": "1 × (OH⁻ added on the polarisation's positive face and H⁺ added on its negative one)", "note": "The bare film that its change counts from is only metastable, 0.32 J/m² over one that has left the phase, in r²SCAN+rVV10.", "r²SCAN+rVV10": 3.2}]}, {"quantity": "the vacuum's level beside the polarisation's negative face, over that beside its positive one, in eV", "methods_and_checks": [{"for": ["nothing"], "about": "Single points, in VASP unless another code is named, on r²SCAN+rVV10 structures that the learned potential PET-MAD searched, at 0 K with static nuclei. One-shot HSE06 is HSE06's energy and levels on r²SCAN+rVV10's orbitals, without self-consistency. It hasn't been checked against measurements. A search with twice the effort, from another seed, found a lower form, by over 0.02 J/m², in 0 of 40 bare films that keep their phase. The largest gain was 0.00 J/m², or 0% of their mean surface energy. The records give the forms so found, but a film with no such start may have missed as much."}, {"for": ["1 × (F⁻ added on the polarisation's positive face and O replaced by F on its negative one)"], "about": "Single points, in VASP unless another code is named, on r²SCAN+rVV10 structures that the learned potential PET-MAD searched, at 0 K with static nuclei. One-shot HSE06 is HSE06's energy and levels on r²SCAN+rVV10's orbitals, without self-consistency. It hasn't been checked against measurements. A search with twice the effort, from another seed, found a lower form, by over 0.02 J/m², in 3 of 34 films with an ending or moved ions that keep their phase. The largest gain was 0.09 J/m², or 8% of their mean surface energy. The records give the forms so found, but a film with no such start may have missed as much."}, {"for": ["1 × (OH⁻ added on the polarisation's positive face and H⁺ added on its negative one)"], "about": "Single points, in VASP unless another code is named, on r²SCAN+rVV10 structures that the learned potential PET-MAD searched, at 0 K with static nuclei. One-shot HSE06 is HSE06's energy and levels on r²SCAN+rVV10's orbitals, without self-consistency. It hasn't been checked against measurements. A search with twice the effort, from another seed, found a lower form, by over 0.02 J/m², in 3 of 34 films with an ending or moved ions that keep their phase. The largest gain was 0.09 J/m², or 8% of their mean surface energy. The records give the forms so found, but a film with no such start may have missed as much. With hydrogen on the faces, the levels depend on which of several nearly tied arrangements is lowest. In 33 of our first 94 watered films with several forms, those within 0.1 eV of each other differed by over 0.5 eV in the vacuum's step, and by up to 1.9 eV, or 30% of an ionisation energy."}], "members": [{"member": "nothing", "note": "A film that we count as having left this phase is 0.32 J/m² lower in r²SCAN+rVV10. Its faces have over 11 μC/cm² of uncancelled charge. Any faces with which it leaves its phase are passed over, so its faces needn't be those that it has at other thicknesses.", "r²SCAN+rVV10": 3.36, "r²SCAN": 3.37, "PBEsol": 3.07, "LDA": 3.08}, {"member": "1 × (F⁻ added on the polarisation's positive face and O replaced by F on its negative one)", "note": "The bare film that its change counts from is only metastable, 0.32 J/m² over one that has left the phase, in r²SCAN+rVV10.", "r²SCAN+rVV10": 0.3, "r²SCAN": 0.29, "PBEsol": 0.31, "LDA": 0.31}, {"member": "1 × (OH⁻ added on the polarisation's positive face and H⁺ added on its negative one)", "note": "The bare film that its change counts from is only metastable, 0.32 J/m² over one that has left the phase, in r²SCAN+rVV10.", "r²SCAN+rVV10": -0.42, "r²SCAN": -0.42, "PBEsol": -0.35, "LDA": -0.31}], "agreement": {"margin": 0.05, "all methods": {"on_each_member's_sign": {"agree": 3, "disagree": 0}, "on_each_pair's_order": {"agree": 3, "disagree": 0}}, "r²SCAN against r²SCAN+rVV10": {"on_each_member's_sign": {"agree": 3, "disagree": 0}, "on_each_pair's_order": {"agree": 3, "disagree": 0}, "mean_difference": 0.0, "mean_absolute_difference_as_percent_of_the_mean_size": 0.5, "mean_absolute_difference_in_changes_between_members_as_percent_of_their_mean_size": 0.5}, "PBEsol against r²SCAN+rVV10": {"on_each_member's_sign": {"agree": 3, "disagree": 0}, "on_each_pair's_order": {"agree": 3, "disagree": 0}, "mean_difference": -0.07, "mean_absolute_difference_as_percent_of_the_mean_size": 9.1, "mean_absolute_difference_in_changes_between_members_as_percent_of_their_mean_size": 9.5}, "LDA against r²SCAN+rVV10": {"on_each_member's_sign": {"agree": 3, "disagree": 0}, "on_each_pair's_order": {"agree": 3, "disagree": 0}, "mean_difference": -0.0533, "mean_absolute_difference_as_percent_of_the_mean_size": 9.8, "mean_absolute_difference_in_changes_between_members_as_percent_of_their_mean_size": 10.3}}}, {"quantity": "the polar shift in the film's middle, as a percentage of the crystal's", "methods_and_checks": [{"for": ["nothing"], "about": "Single points, in VASP unless another code is named, on r²SCAN+rVV10 structures that the learned potential PET-MAD searched, at 0 K with static nuclei. One-shot HSE06 is HSE06's energy and levels on r²SCAN+rVV10's orbitals, without self-consistency. It hasn't been checked against measurements. A search with twice the effort, from another seed, found a lower form, by over 0.02 J/m², in 0 of 40 bare films that keep their phase. The largest gain was 0.00 J/m², or 0% of their mean surface energy. The records give the forms so found, but a film with no such start may have missed as much."}, {"for": ["1 × (F⁻ added on the polarisation's positive face and O replaced by F on its negative one)"], "about": "Single points, in VASP unless another code is named, on r²SCAN+rVV10 structures that the learned potential PET-MAD searched, at 0 K with static nuclei. One-shot HSE06 is HSE06's energy and levels on r²SCAN+rVV10's orbitals, without self-consistency. It hasn't been checked against measurements. A search with twice the effort, from another seed, found a lower form, by over 0.02 J/m², in 3 of 34 films with an ending or moved ions that keep their phase. The largest gain was 0.09 J/m², or 8% of their mean surface energy. The records give the forms so found, but a film with no such start may have missed as much."}, {"for": ["1 × (OH⁻ added on the polarisation's positive face and H⁺ added on its negative one)"], "about": "Single points, in VASP unless another code is named, on r²SCAN+rVV10 structures that the learned potential PET-MAD searched, at 0 K with static nuclei. One-shot HSE06 is HSE06's energy and levels on r²SCAN+rVV10's orbitals, without self-consistency. It hasn't been checked against measurements. A search with twice the effort, from another seed, found a lower form, by over 0.02 J/m², in 3 of 34 films with an ending or moved ions that keep their phase. The largest gain was 0.09 J/m², or 8% of their mean surface energy. The records give the forms so found, but a film with no such start may have missed as much. With hydrogen on the faces, the levels depend on which of several nearly tied arrangements is lowest. In 33 of our first 94 watered films with several forms, those within 0.1 eV of each other differed by over 0.5 eV in the vacuum's step, and by up to 1.9 eV, or 30% of an ionisation energy."}], "members": [{"member": "nothing", "note": "A film that we count as having left this phase is 0.32 J/m² lower in r²SCAN+rVV10. Its faces have over 11 μC/cm² of uncancelled charge. Any faces with which it leaves its phase are passed over, so its faces needn't be those that it has at other thicknesses.", "r²SCAN+rVV10": 58.0}, {"member": "1 × (F⁻ added on the polarisation's positive face and O replaced by F on its negative one)", "note": "The bare film that its change counts from is only metastable, 0.32 J/m² over one that has left the phase, in r²SCAN+rVV10.", "r²SCAN+rVV10": 107.0}, {"member": "1 × (OH⁻ added on the polarisation's positive face and H⁺ added on its negative one)", "note": "The bare film that its change counts from is only metastable, 0.32 J/m² over one that has left the phase, in r²SCAN+rVV10.", "r²SCAN+rVV10": 108.0}]}]}